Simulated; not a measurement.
{"formula": "CeFe4P12", "space_group": "Im-3", "property": "each d shell's own U and V, and the gap and moments with them", "method": {"name": "linear response for U and V, starting from the crystal as relaxed in r²SCAN", "program": "dft", "settings": {"element": "Fe"}, "run_in": "PBEsol+U+V", "as_run": ["The DFT code calculated U and V by linear response in PBEsol, without spin and with no atom moved, and repeated that until they were self-consistent."], "by_quantity": ["band gap: PBEsol with its own U and V"], "in_general": "U, the repulsion within a d shell, and V, that with the ligands' p shells, come from their occupations' response to shifted levels, self-consistently in PBEsol, on the ground state's structure and magnetic order. A U belongs to its functional and orbitals, here the 2+ ions'. Gaps missed measured ones by 0.7 eV on average. A 3d oxide's valence top can be falsely O p, as in LiCoO₂. The DFT code calculates the states, their responses and each U and V. Our own scripts take means, gaps and orbitals' shares from its outputs, and the middle of any V that it gives only as a range.", "caveats": ["The f shell of Ce gets no U, so a gap that ends in f states comes out too narrow.", "U and V are calculated, but the orbitals on which they act were chosen here partly for giving gaps nearer to some measured ones, perhaps including this crystal's."]}, "notes": ["The DFT code calculated U and V by linear response in PBEsol, without spin and with no atom moved, and repeated that until they were self-consistent.", "The f shell of Ce gets no U, so a gap that ends in f states comes out too narrow."], "values": {"mean_U_by_linear_response_in_eV": 8.25, "mean_V_to_the_ligands_by_linear_response_in_eV": 0.62, "band_gap_by_PBEsol+U+V_in_eV": 0.27, "largest_moment_of_an_atom_by_PBEsol+U+V_in_μB": 0, "d_share_of_the_valence-band_top_by_PBEsol+U+V_in_%": 0}, "structure": {"cell": {"a": 7.761}, "sites": [["Ce", "2a", 0, 0, 0], ["Fe", "8c", 0.25, 0.25, 0.25], ["P", "24g", 0, 0.151, 0.3513]], "relaxed_in": "r²SCAN", "starting_structure": "a calculated one from the Materials Project"}, "notes_on_the_results": {"notes": ["U: Fe 8.25 eV. V: Fe–P 0.62 eV at 2.23 Å.", "Raising the d levels of one Fe atom drives electrons out of its shell at 0.546 per eV with the potential held, and at 0.105 once the other electrons have responded. U is roughly the difference of those two rates' reciprocals.", "Occupations of the natural d orbitals, out of 1: Fe, 6.99 electrons, 0.90 × 2, 0.82, 0.43 × 2 of each spin.", "Band gap: U and V give 0.27 eV, the same U alone gives 0.27 eV, and plain PBEsol gives 0.42 eV. A U lowers any orbital that bonding has more than half filled, even a formally empty one, and so can narrow a gap.", "Within 0.3 eV of the k-mesh's band edges, the valence band is 19% P p and 81% other orbitals, and the conduction band 4% P p, 3% Fe d and 93% other orbitals. Here d is counted on the 2+ ions' orbitals, and the other orbitals are all the rest, such as s bands and the other cations' empty shells."]}, "run_times": {"this_calculation": ["PBEsol+U+V self-consistent Hubbard parameters by DFPT with ground states and bands (17 atoms, 2×2×2 k-mesh, 2×2×2 q-mesh): 91 s on 16 vCPUs (AMD EPYC)."]}}